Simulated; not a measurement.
{"formula": "Cu2Fe2Ge4O13", "space_group": "P2_1/m", "property": "Bader charges", "method": {"name": "r²SCAN+U (U = 3 eV on Cu and 2.5 eV on Fe), with Bader's analysis of the density", "program": "our DFT code", "known_error": "In our tests on over 100 crystals, our DFT code's and VASP's mean charges of an element differed by 0.01 e in the median, and by about 0.3 e at most, in perchlorates, where our DFT code's match a calculation with all the electrons."}, "notes": ["Sites are numbered by element in the order of the structure's list, and are given only where an element's atoms differ by 0.05 e or more.", "A Bader charge is not an oxidation state: in a salt it's usually smaller, and in an alloy it also counts how the atoms share the space.", "Our own script averages the atoms' charges, and gives any maximum of the density on a bond between two like atoms of a non-metal or metalloid to those atoms.", "The remaining notes are on the crystal's structure and ground state.", "In our tests on ten oxides and oxychlorides of divalent Cu, the gap in r²SCAN with a U missed measured ones by 0.4 eV on average, and was from 1.0 too narrow to 0.4 too wide.", "r²SCAN+U can choose the wrong magnetic order, or give one to a crystal that really has none.", "Where Cu is beyond divalent, the gap and the moments can be false: r²SCAN with a U gave both to LaCuO₃, whose films are paramagnetic metals (Wang et al., arXiv:2504.07369, 2025)."], "values": {"mean_charges_e": {"Cu": 1.26, "Fe": 1.99, "Ge": 2.49, "O": -1.27}, "charges_of_unlike_sites_e": {"O1": -1.3, "O2": -1.28, "O3": -1.31, "O4": -1.28, "O5": -1.3, "O6": -1.26, "O7": -1.23, "O8": -1.27, "O9": -1.24}, "mean_basin_volumes_Å3": {"Cu": 11.1, "Fe": 8.1, "Ge": 7.5, "O": 14.1}}, "structure": {"cell": {"a": 4.879, "b": 8.535, "c": 12.128, "beta": 96.1}, "sites": [["Cu", "4f", 0.0435, 0.0034, 0.1255], ["Fe", "4f", 0.0477, 0.5615, 0.3759], ["Ge", "2e", 0.3938, 0.25, 0.4882], ["Ge", "2e", 0.507, 0.25, 0.7608], ["Ge", "2e", 0.5952, 0.25, 0.0053], ["Ge", "2e", 0.6636, 0.25, 0.2523], ["O", "2e", 0.2064, 0.25, 0.6683], ["O", "2e", 0.3544, 0.25, 0.8876], ["O", "2e", 0.4282, 0.25, 0.3468], ["O", "2e", 0.4345, 0.25, 0.1278], ["O", "2e", 0.7196, 0.25, 0.5648], ["O", "4f", 0.1332, 0.5798, 0.743], ["O", "4f", 0.203, 0.5819, 0.997], ["O", "4f", 0.2083, 0.0746, 0.4967], ["O", "4f", 0.2848, 0.5836, 0.2472]], "relaxed_in": "r²SCAN+U (U = 3 eV on Cu and 2.5 eV on Fe)", "starting_structure": "a measured one from the Crystallography Open Database"}, "ground_state": {"method": "r²SCAN+U", "program": "our DFT code", "energy_above_hull_meV_per_atom": 27, "magnetic_order": "antiferromagnetic"}, "run_times": {"this_property": ["Our DFT code, r²SCAN+U single point with Bader charges (84 atoms, 48 k-points, spin-polarised): 5.3 min on 16 vCPUs (AMD EPYC)."]}}